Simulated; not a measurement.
{"formula": "RbCuGa2Cl8", "space_group": "P-3", "property": "band gap", "method": {"name": "HSE06, without phonons or spin–orbit coupling, but for the values that name the coupling", "program": "dft", "known_error": "In our tests on 80 compounds of Cu or Ag, HSE06 missed the measured gap by 0.35 eV on average, and was usually too narrow."}, "notes": ["The remaining notes are on the crystal's structure and ground state.", "r²SCAN binds monovalent Cu in halides too weakly against divalent Cu and the metal, by 0.3 to 0.5 eV for each Cu atom in our tests against measurement. So it makes the real CuCl, CuBr and CuI unstable, and halides with less Cu too stable."], "values": {"band_gap_eV": 3.63, "gap_type": "indirect, but nearly direct", "valence_top_at": "M", "conduction_bottom_at": "Γ", "least_direct_gap_eV": 3.65, "least_direct_gap_at": "Γ", "band_gap_with_spin_orbit_eV": 3.61}, "structure": {"cell": {"a": 6.228, "c": 8.833}, "sites": [["Rb", "1a", 0, 0, 0], ["Cu", "1b", 0, 0, 0.5], ["Ga", "2d", "1/3", "2/3", 0.258], ["Cl", "2d", "1/3", "2/3", 0.0105], ["Cl", "6g", 0.0025, 0.3254, 0.3319]], "relaxed_in": "r²SCAN+rVV10", "starting_structure": "a calculated one from the Alexandria database"}, "ground_state": {"method": "r²SCAN+rVV10", "program": "dft", "energy_above_hull_meV_per_atom": 17, "band_gap_eV": 2.1, "magnetic_order": "none"}, "notes_on_the_results": {"notes": ["The gap with spin–orbit coupling is HSE06's, less the 0.02 eV that the coupling takes from the gap in r²SCAN on this structure."]}, "run_times": {"this_property": ["HSE06 single point with band energies (12 atoms, 36 k-points, bands at 2 k-points): 19 s on 16 vCPUs (Intel Xeon).", "r²SCAN single point, 2 runs (12 atoms): 9 s (36 k-points) and 24 s (144 k-points) on 4 vCPUs (Intel Xeon).", "r²SCAN single point with band energies, 2 runs (12 atoms, 36 k-points): 14 s (bands at 10 k-points) and 20 s (bands at 38 k-points) on 4 vCPUs (Intel Xeon).", "r²SCAN+SOC single point with band energies (12 atoms, 36 k-points, with a search for the band edges over many further k-points): 40 s on 16 vCPUs (Intel Xeon).", "Together these used 20 vCPU-minutes.", "Of these, the runs added for a study of the band edges with spin–orbit coupling (methods run: r²SCAN, r²SCAN+SOC) used 15 vCPU-minutes.", "A calculation may also rest on runs that weren't added for it."]}}